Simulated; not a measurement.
{"formula": "KNd2CuS4", "space_group": "Cmcm", "property": "surface energy and band edges", "of": {"face": "(1 3 0)", "termination": "half a plane of Cu, with K at 0.58 Å beneath it as cut"}, "method": {"name": "r²SCAN on a slab, with HSE06 for the band edges that are marked so", "program": "our DFT code", "known_error": "In our tests on ten faces, ionisation energies were on average 0.4 eV off in HSE06 and 0.8 in r²SCAN, and up to 1.1 and 1.7 too low (MgO), and seven faces' affinities 0.3 and 0.4 eV off on average, and up to 0.9 and 1.2; the surface energy is untested."}, "notes": ["The cut leaves half of one plane on each side, and a face that ends in a whole plane can have very different values.", "The band edges leave out the 4f levels of Nd, which may really lie in the gap and set the ionisation energy or the affinity.", "The slab is bare and stoichiometric. A learned potential (PET-OMat) chose its cut and starting positions, from which r²SCAN relaxed it, with its middle held. A reconstruction may have been missed.", "The remaining notes are on the crystal's structure and ground state.", "Nd is calculated as trivalent, with its 4f electrons held in the core, so their moment and levels are left out. Its PAW file is pslibrary's, regenerated with an added f projector that was set by agreement with VASP.", "r²SCAN puts Cu's and Ag's filled d levels too high, so such a compound's gap is typically 0.6 to 1.1 eV too narrow, and can close."], "values": {"surface_energy_J_per_m2": 0.47, "ionisation_energy_eV": 4.29, "electron_affinity_eV": 3.23, "ionisation_energy_hse06_eV": 4.89, "electron_affinity_hse06_eV": 3.09, "gap_at_face_eV": 1.06, "tensile_surface_stress_averaged_over_directions_N_per_m": 0.7, "outer_atoms_move_out_from_slab_middle_A": {"Cu": -0.61}}, "structure": {"cell": {"a": 4.067, "b": 13.876, "c": 14.003}, "sites": [["K", "4c", 0, 0.1068, 0.25], ["Nd", "8f", 0, 0.3652, 0.0622], ["Cu", "4c", 0, 0.8371, 0.25], ["S", "4a", 0, 0, 0], ["S", "4c", 0, 0.4294, 0.25], ["S", "8f", 0, 0.2634, 0.6159]], "relaxed_in": "r²SCAN", "starting_structure": "a measured one from the Crystallography Open Database", "slab": {"atoms": 96, "thickness_A": 18.3, "surface_cell": {"a": 9.24, "b": 14.0, "gamma": 90.0}}}, "ground_state": {"method": "r²SCAN", "program": "our DFT code", "energy_above_hull_meV_per_atom": 0, "magnetic_order_without_4f_moments": "none"}, "notes_on_the_results": {"notes": ["The cut breaks 6.2 Nd–S (2.81 to 2.90 Å), 4.6 K–S (3.19 to 3.30 Å) and 1.5 Cu–S (2.40 Å) bonds per nm², besides 3.1 Nd–Cu (3.35 Å) contacts, for the two new faces together."]}, "run_times": {"this_property": ["The learned potential PET-OMat, first guess at the structure, which DFT may not use (16 atoms): 10 s on 4 vCPUs (Intel Xeon).", "The learned potential PET-OMat, screening and relaxations of candidate slabs, 3 runs (at most 128 atoms): from 37 s (1 face) to 9.4 min (13 faces) on 16 vCPUs, summing to 12 min.", "Our DFT code, r²SCAN single point, 14 runs: from 20 s (32 atoms, 63 k-points) to 8.0 min (144 atoms, 6 k-points, cell with vacuum) on 16 vCPUs (Intel Xeon), summing to 25 min.", "Our DFT code, r²SCAN single point, 7 runs: from 37 s (16 atoms, 30 k-points) to 1.8 min (32 atoms, 8 k-points, cell with vacuum) on 4 vCPUs (Intel Xeon), summing to 6.7 min.", "Our DFT code, r²SCAN relaxation in a fixed cell, 10 runs (cell with vacuum): from 32 s (32 atoms, 8 k-points, 5 steps) to 6.0 min (144 atoms, 4 k-points, 7 steps) on 16 vCPUs, summing to 22 min.", "Our DFT code, r²SCAN single point with band energies, 5 runs (cell with vacuum): from 2.4 min (32 atoms, 28 k-points, bands at 32 k-points) to 10 min (144 atoms, 6 k-points, bands at 12 k-points) on 16 vCPUs (Intel Xeon), summing to 26 min.", "Our DFT code, r²SCAN single point with band energies, 2 runs (16 atoms, bands at 1 k-point): 25 s (24 k-points) and 34 s (40 k-points) on 4 vCPUs (Intel Xeon).", "Our DFT code, HSE06 single point, 2 runs: 1.7 min (16 atoms, 40 k-points) and 70 min (64 atoms, 2 k-points, cell with vacuum) on 32 vCPUs (Intel Xeon).", "Our DFT code, HSE06 single point, 3 runs (cell with vacuum): from 4.8 min (16 atoms, 16 k-points) to 48 min (32 atoms, 8 k-points) on 16 vCPUs (Intel Xeon), summing to 63 min.", "Together these used 79 vCPU-hours.", "These runs were for 5 cuts of its faces together."]}}